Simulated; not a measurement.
{"formula": "Sr5As4", "space_group": "Cmce", "property": "Bader charges", "method": {"name": "r²SCAN+rVV10, with Bader's analysis of the density", "program": "our DFT code", "known_error": "In our tests on over 100 crystals, our DFT code's and VASP's mean charges of an element differed by 0.01 e in the median, and by about 0.3 e at most, in perchlorates, where our DFT code's match a calculation with all the electrons."}, "notes": ["Sites are numbered by element in the order of the structure's list, and are given only where an element's atoms differ by 0.05 e or more.", "A Bader charge is not an oxidation state: in a salt it's usually smaller, and in an alloy it also counts how the atoms share the space.", "Our own script averages the atoms' charges, and gives any maximum of the density on a bond between two like atoms of a non-metal or metalloid to those atoms."], "caution": "The crystal's structure or ground state is in some doubt; see the notes after the results.", "values": {"mean_charges_e": {"Sr": 1.38, "As": -1.73}, "charges_of_unlike_sites_e": {"As1": -2.02, "As2": -1.43}, "mean_basin_volumes_Å3": {"Sr": 20.6, "As": 40.7}}, "structure": {"cell": {"a": 16.074, "b": 8.116, "c": 8.156}, "sites": [["Sr", "4a", 0, 0, 0], ["Sr", "16g", 0.1468, 0.1683, 0.3367], ["As", "8d", 0.1968, 0, 0], ["As", "8f", 0, 0.1105, 0.6103]], "relaxed_in": "r²SCAN+rVV10", "starting_structure": "a calculated one from the Open Quantum Materials Database"}, "ground_state": {"method": "r²SCAN+rVV10", "program": "our DFT code", "energy_above_hull_meV_per_atom": 0, "magnetic_order": "none"}, "notes_on_the_results": {"notes": ["The remaining notes are on the crystal's structure and ground state.", "At its size, the gap in r²SCAN+rVV10 is typically 20 to 40% too narrow, by our tests, and can be under half the real one."]}, "run_times": {"this_property": ["Our DFT code, r²SCAN+rVV10 single point with Bader charges (18 atoms, 90 k-points): 17 s on 16 vCPUs (AMD EPYC)."]}}